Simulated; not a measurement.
{"formula": "ErP5O14", "space_group": "C2/c", "property": "band gap", "method": {"name": "HSE06, without phonons or spin–orbit coupling", "program": "our DFT code"}, "notes": ["Real 4f levels can lie within the gap, and absorb light below it.", "Coordinates of k are in the reciprocal axes of the conventional cell.", "The remaining notes are on the crystal's structure and ground state.", "Er is calculated as trivalent, with its 4f electrons held in the core, so their moment and levels are left out. Its PAW file is pslibrary's, regenerated with an added f projector that was set by agreement with VASP."], "structure": {"cell": {"a": 12.867, "b": 12.748, "c": 12.387, "beta": 91.37}, "sites": [["Er", "4e", 0, 0.0194, 0.25], ["Er", "4e", 0, 0.4684, 0.25], ["P", "8f", 0.0242, 0.35, 0.5337], ["P", "8f", 0.1453, 0.0339, 0.9993], ["P", "8f", 0.1492, 0.1686, 0.6031], ["P", "8f", 0.1757, 0.2478, 0.2604], ["P", "8f", 0.1827, 0.3642, 0.8907], ["O", "8f", 0.0246, 0.4, 0.4269], ["O", "8f", 0.06, 0.4043, 0.6338], ["O", "8f", 0.0771, 0.0653, 0.0883], ["O", "8f", 0.0861, 0.2407, 0.5225], ["O", "8f", 0.09, 0.1283, 0.6934], ["O", "8f", 0.0916, 0.3025, 0.9437], ["O", "8f", 0.111, 0.0385, 0.8856], ["O", "8f", 0.114, 0.154, 0.2852], ["O", "8f", 0.1264, 0.3486, 0.2314], ["O", "8f", 0.1528, 0.4528, 0.8216], ["O", "8f", 0.1933, 0.0826, 0.5259], ["O", "8f", 0.2434, 0.274, 0.8352], ["O", "8f", 0.2455, 0.2372, 0.636], ["O", "8f", 0.2495, 0.3972, 0.9929]], "relaxed_in": "r²SCAN", "starting_structure": "a calculated one from the Materials Project"}, "values": {"band_gap_eV": 7.49, "gap_type": "indirect", "valence_top_at": "zone-boundary point k = (1, 0, 0)", "conduction_bottom_at": "Γ", "least_direct_gap_eV": 7.56, "least_direct_gap_at": "Γ"}, "ground_state": {"method": "r²SCAN", "program": "our DFT code", "energy_above_hull_meV_per_atom": 0, "band_gap_eV": 6.28, "magnetic_order_without_4f_moments": "none"}, "notes_on_the_results": {"on_the_method": {"known_error": "In our tests on 19 crystals other than halides to which it gave over 6 eV, HSE06 missed the measured gap, mostly an edge of absorption, by 0.65 eV on average, and was usually too narrow."}}, "run_times": {"this_property": ["Our DFT code, HSE06 single point with band energies (80 atoms, 9 k-points, bands at 5 k-points): 8.2 min on 32 vCPUs (Intel Xeon)."]}}